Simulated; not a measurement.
{"formula": "La2ZrIr4Ge3", "space_group": "P-4m2", "property": "Bader charges", "method": {"name": "r²SCAN, with Bader's analysis of the density", "program": "our DFT code", "known_error": "In our tests on over 100 crystals, our DFT code's and VASP's mean charges of an element differed by 0.01 e in the median, and by about 0.3 e at most, in perchlorates, where our DFT code's match a calculation with all the electrons."}, "notes": ["Sites are numbered by element in the order of the structure's list, and are given only where an element's atoms differ by 0.05 e or more.", "A Bader charge is not an oxidation state: in a salt it's usually smaller, and in an alloy it also counts how the atoms share the space.", "Our own script averages the atoms' charges, and gives any maximum of the density on a bond between two like atoms of a non-metal or metalloid to those atoms.", "Electrons between the atoms, as in an electride, count as an atom's unless the density has a maximum there.", "The values leave out spin–orbit coupling."], "values": {"mean_charges_e": {"La": 1.59, "Zr": 1.56, "Ir": -1.24, "Ge": 0.07}, "charges_of_unlike_sites_e": {"Ir1": -0.85, "Ir2": -0.89, "Ir3": -1.61, "Ge1": -0.2, "Ge2": 0.21}, "mean_basin_volumes_Å3": {"La": 20.5, "Zr": 14.1, "Ir": 23.0, "Ge": 15.8}}, "structure": {"cell": {"a": 4.213, "c": 10.947}, "sites": [["La", "2g", 0, 0.5, 0.2632], ["Zr", "1a", 0, 0, 0], ["Ir", "1c", 0.5, 0.5, 0.5], ["Ir", "1d", 0, 0, 0.5], ["Ir", "2g", 0, 0.5, 0.8518], ["Ge", "1b", 0.5, 0.5, 0], ["Ge", "2g", 0, 0.5, 0.6229]], "relaxed_in": "r²SCAN", "starting_structure": "a calculated one from the Alexandria database"}, "ground_state": {"method": "r²SCAN", "program": "our DFT code", "energy_above_hull_meV_per_atom": 6, "magnetic_order": "none"}, "run_times": {"this_property": ["Our DFT code, r²SCAN single point with Bader charges (10 atoms, 432 k-points): 44 s on 4 vCPUs (AMD EPYC)."]}}